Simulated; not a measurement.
{"material": "amorphous In₅₉Ga₂₂Al₁₉ oxide", "nominal_atomic_percent": {"Al": 7.6, "Ga": 8.8, "In": 23.6, "O": 60.0}, "how_its_cells_were_made": "The learned potential PET-MAD-S 1.6 cooled 6 melts of about 100 atoms (starting temperature 3500 to 4000 K) at 76 to 87 K/ps, with its pressure corrected to DFT's, to 45% of their starting temperature, and then to 300 K in a few ps. VASP, in r²SCAN+rVV10 without spin, then relaxed each glass's atoms and volume at 0 K. Springs kept the hot anions from pairing. So fast a quench leaves more disorder than a real glass has, and the composition may really crystallise or unmix.", "cell": "Number 6 of 6. One cell's values scatter about the glass's.", "atoms_in_the_cell": {"Al": 7, "Ga": 9, "In": 24, "O": 60}, "structure": {"method": "A learned potential's quench, last relaxed in r²SCAN+rVV10 by our DFT code.", "cubic_cell_side_angstrom": 10.763, "positions_angstrom": {"Al": [[6.83, 10.08, 4.53], [0.08, 10.2, 10.08], [4.57, 8.94, 5.97], [8.36, 8.3, 9.47], [3.87, 0.54, 4.37], [6.74, 5.32, 9.37], [2.43, 8.31, 0.21]], "Ga": [[0.93, 1.05, 4.75], [1.36, 4.45, 4.77], [10.44, 3.28, 2.29], [8.2, 10.18, 0.96], [8.77, 1.08, 3.19], [1.51, 8.77, 5.37], [5.16, 9.39, 1.81], [0.3, 7.97, 8.07], [3.21, 2.45, 6.45]], "In": [[9.75, 3.0, 6.36], [9.13, 10.27, 6.85], [5.79, 1.59, 1.34], [4.48, 2.75, 9.39], [1.47, 5.52, 1.24], [9.98, 6.65, 4.8], [1.05, 2.62, 9.57], [2.66, 0.53, 1.44], [7.69, 7.34, 6.73], [6.29, 0.08, 8.99], [9.91, 5.2, 9.21], [8.57, 2.38, 10.46], [3.04, 6.98, 3.51], [4.16, 3.82, 3.42], [7.4, 4.28, 3.67], [0.09, 9.04, 2.5], [2.59, 5.43, 8.82], [5.05, 5.97, 0.9], [8.76, 6.37, 1.39], [6.39, 1.97, 6.03], [4.99, 5.28, 6.3], [5.01, 7.55, 8.78], [6.4, 7.17, 3.75], [2.7, 10.49, 8.05]], "O": [[3.28, 8.83, 4.74], [7.93, 1.59, 1.63], [3.46, 5.29, 2.08], [1.58, 2.77, 5.51], [10.52, 2.73, 0.54], [10.06, 3.22, 8.47], [0.73, 6.18, 8.25], [6.95, 8.89, 8.57], [4.38, 0.82, 8.62], [7.85, 3.38, 5.57], [8.08, 4.43, 10.06], [9.89, 7.92, 6.49], [1.19, 0.6, 9.25], [8.68, 8.41, 0.41], [9.76, 9.29, 8.71], [6.49, 1.95, 10.04], [10.37, 1.02, 6.19], [6.35, 10.23, 0.54], [9.08, 10.16, 2.58], [10.52, 4.77, 5.55], [6.48, 5.83, 7.69], [7.95, 6.27, 4.9], [1.12, 4.26, 2.9], [1.26, 7.11, 4.61], [2.63, 3.15, 8.16], [7.41, 0.95, 4.39], [0.82, 10.32, 1.02], [3.79, 2.03, 0.57], [3.08, 5.09, 4.84], [4.69, 7.63, 2.36], [1.19, 8.71, 9.77], [0.53, 9.94, 4.38], [6.36, 6.87, 10.24], [10.3, 1.98, 3.62], [5.6, 7.56, 5.71], [3.76, 6.37, 7.51], [9.2, 0.29, 10.37], [10.44, 5.93, 0.31], [1.77, 7.62, 1.75], [4.43, 2.22, 4.78], [1.95, 4.32, 10.4], [2.33, 0.97, 3.47], [1.47, 9.07, 7.14], [4.63, 0.24, 2.69], [3.61, 9.56, 0.62], [5.59, 5.14, 4.36], [7.52, 0.87, 7.44], [3.43, 6.99, 10.28], [6.88, 5.97, 2.08], [7.79, 9.23, 5.69], [5.14, 4.63, 9.9], [4.28, 9.12, 7.68], [8.66, 6.78, 8.67], [6.61, 9.14, 3.09], [9.78, 7.35, 2.89], [2.82, 0.6, 6.06], [5.26, 10.45, 5.31], [5.89, 3.32, 2.43], [4.95, 3.21, 7.07], [9.06, 4.44, 2.5]]}}, "density": {"method": "The volume that VASP's r²SCAN+rVV10 gave after the learned potential's quench.", "known_error": "It was 4% from the measured density (root mean square) in 45 oxide glasses and dense films.", "g_per_cm3": 6.03}, "thermal_conductivity": {"method": "Calculated by the harmonic theory of Allen and Feldman, in r²SCAN+rVV10 without spin, by our plane-wave PAW DFT code. That relaxed the cell's atoms again at its volume, to 0.003 eV/Å, and found its force constants by perturbation theory, at 500 eV and Γ. They were interpolated to 4×4×4 wavevectors, with the long-ranged forces of the Born charges. A mode's diffusivity sums its couplings to the others by the heat flux, and we gave that sum's delta function a Gaussian's standard deviation of 1.1 meV, which is four spacings of the lower half of the modes. The modes have Bose–Einstein statistics, and the structure is frozen at every temperature. Anharmonicity, the long free paths of sound waves, any electrons' heat and a film's interfaces are left out.", "known_error": "It usually reads low, and it failed its check on films. For about 55 bulk oxide glasses at room temperature, it gave a median 0.8 of the measured value, and 0.65 to 1.1 for eight in ten. About a quarter of those were measured as diffusivities, which we multiplied by our own heat capacities. For 19 oxide and nitride films the median was 0.8 too, but that range was 0.5 to 1.6, and it predicted the changes between one laboratory's films no better than assuming none. In–Zn and In–Ga–Zn oxides read 0.45 to 0.75, and no oxide of Hf or Zr could be checked. Other temperatures are nearly unchecked, and the cold values can be much lower still, as Si₃N₄'s was at 100 K.", "at_300_k_w_per_m_k": 0.793, "along_x_y_and_z_at_300_k_w_per_m_k": [0.845, 0.788, 0.745], "by_temperature_w_per_m_k": {"100 K": 0.452, "150 K": 0.588, "200 K": 0.682, "250 K": 0.747, "300 K": 0.793, "400 K": 0.849, "500 K": 0.881, "600 K": 0.899}}, "dielectric_response": {"method": "Perturbation theory in r²SCAN+rVV10 by our DFT code, on a shifted 2×2×2 mesh, with the ions' part from the harmonic modes at Γ. One soft mode can dominate that part in a cell.", "known_error": "These weren't themselves checked against measurements. In 356 oxide cells both constants were a median 2% above those of a method in VASP, whose static constant erred by about 25% against measured oxides. That one was 1.6 to 1.8 times too high for five of nine films with much La or Zr, and only 0.4 to 0.6 of the four highest measured constants, those of Nb₂O₅, SrTa₂O₆, LaLuO₃ and a bismuth borate.", "electronic_dielectric_constant": 4.03, "static_dielectric_constant": 15.4, "mean_born_charges_e": {"Al": 2.81, "Ga": 2.98, "In": 3.24, "O": -2.07}}, "run_times": ["r²SCAN+rVV10 relaxation, perturbation theory with a field and Allen–Feldman sums in our DFT code (100 atoms): 794 s on 16 vCPUs (AMD EPYC)."]}